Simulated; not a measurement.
{"formula": "Ba2Au3", "space_group": "Cmcm", "property": "surface energy and work function", "of": {"face": "(0 2 1)", "termination": "Au (out of BaAu), with Ba (out of BaAu) at 0.98 Å and Au at 1.82 Å beneath it as cut"}, "method": {"name": "r²SCAN on a slab", "program": "dft"}, "notes": ["The cut isn't flat, but goes round some atoms.", "The cut breaks 20.6 Ba–Au (3.30 to 3.65 Å) and 4.4 Au–Au (2.78 to 2.97 Å) bonds per nm², for the two new faces together.", "The slab is bare and stoichiometric. A learned potential (PET-OMat) chose its cut and starting positions, from which r²SCAN relaxed it.", "The values leave out spin–orbit coupling."], "caution": "Some of these results are doubtful; see the notes after them.", "structure": {"cell": {"a": 4.338, "b": 29.877, "c": 4.765}, "sites": [["Ba", "4c", 0, 0.0692, 0.25], ["Ba", "4c", 0, 0.7989, 0.25], ["Au", "4c", 0, 0.3828, 0.25], ["Au", "4c", 0, 0.476, 0.25], ["Au", "4c", 0, 0.6768, 0.25]], "relaxed_in": "r²SCAN", "starting_structure": "a calculated one from the Alexandria database", "slab": {"atoms": 30, "thickness_A": 13.6, "surface_cell": {"a": 4.34, "b": 15.83, "gamma": 97.9}}}, "values": {"surface_energy_J_per_m2": null, "work_function_eV": null}, "ground_state": {"method": "r²SCAN", "program": "dft", "energy_above_hull_meV_per_atom": 5, "magnetic_order": "none"}, "notes_on_the_results": {"notes": ["More than 3.5 Å below the face, neighbouring atoms move 0.5 Å against each other as the slab relaxes, so it may no longer be a piece of this crystal. So its figures are unreliable, and none is given as a value."], "on_the_method": {"known_error": "None applies, since it gives no value."}}, "run_times": {"this_property": ["The learned potential PET-OMat, first guess at the structure, which DFT may not use (10 atoms): 9 s on 4 vCPUs (AMD EPYC).", "The learned potential PET-OMat, screening and relaxations of candidate slabs, 3 runs (at most 112 atoms): from 49 s (1 face) to 4.4 min (14 faces) on 16 vCPUs (AMD EPYC), summing to 6.3 min.", "r²SCAN relaxation in a fixed cell, 4 runs (cell with vacuum): from 10 s (10 atoms, 72 k-points, 3 steps) to 90 s (30 atoms, 27 k-points, 6 steps) on 16 vCPUs (AMD EPYC), summing to 4.1 min.", "r²SCAN single point (10 atoms, 156 k-points, cell with vacuum): 32 s on 4 vCPUs (Intel Xeon).", "r²SCAN single point, 6 runs: from 26 s (10 atoms, 728 k-points) to 55 s (30 atoms, 52 k-points, cell with vacuum) on 16 vCPUs, summing to 4.1 min.", "Together these used 3.9 vCPU-hours.", "These runs were for 4 cuts of its faces together."]}}